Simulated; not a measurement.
{"formula": "HfTiCoRh", "space_group": "F-43m", "property": "relaxed structure and formation energy", "method": {"name": "r²SCAN", "program": "dft", "known_error": "On magnetic metals in our tests, it missed measured formation enthalpies by 0.08 eV per atom and volumes by 2% on average. Its competing phases and elements may have used any of our builds. Put on one zero, their energies agreed within 0.13 meV per atom in nine of ten, but about one magnetic run in fifty ended in another state."}, "notes": ["A learned potential took the relaxation's first steps, and DFT finished it. No distortion of lower symmetry was looked for, except any that an order of spins or orbitals brings, so the crystal may be unstable against one.", "The values with spin–orbit coupling rest on a further run, with no atom moved and the spins started along c. All the others leave it out.", "The hull is built from a list of measured and predicted phases of these elements, in the same method. Most of those were relaxed by a learned potential and then loosely by DFT, which in a few left the potential's cell as it was.", "In our tests the cohesive energies of 22 transition metals missed by 0.4 eV per atom on average, and a compound carries its elements' errors in proportion.", "The states at the Fermi level are averaged over about 0.1 eV.", "Our list of phases has no other structure of this formula, so none was compared.", "r²SCAN puts the magnetic metals Cr, Fe and Co too low in energy beside many of their compounds, so one that has been made can seem unstable, most of all where that element is among its competing phases. In our tests, the formation energies of CoSb, Co₂P, Zr₂Co, HfCo₂, FeGe, FeSi and Cr₃Si lay about 0.1 to 0.2 eV per atom above measured ones, but those of Pt's alloys with Cr or Fe (CrPt₃, FePt, FePt₃ and Fe₃Pt) lay about as far below.", "r²SCAN can give a metal moments that are too large, or that the real one lacks, and can choose the wrong order."], "values": {"formation_energy_eV_per_atom": -0.58, "energy_above_hull_meV_per_atom": 97, "cohesive_energy_eV_per_atom": 5.88, "band_gap_eV": 0.0, "states_at_fermi_level_per_eV_per_atom": 0.64, "unenhanced_sommerfeld_coefficient_mJ_per_K2_per_mol_of_atoms": 1.51, "density_g_per_cm3": 10.41, "volume_Å3_per_atom": 15.49, "magnetic_order": "ferromagnetic", "kind_of_order_is_decided_in_this_method": true, "net_moment_μB_per_formula_unit": 1.74, "formation_energy_with_spin_orbit_eV_per_atom": -0.585, "band_gap_with_spin_orbit_eV": 0.0, "states_at_fermi_level_with_spin_orbit_per_eV_per_atom": 0.65, "dimensions_of_bonding": 3, "is_polar": false, "nearest_neighbours_Å": {"Hf–Co": 2.72, "Hf–Rh": 2.72, "Ti–Co": 2.72}, "neighbours": {"Hf": "4 Rh at 2.72 Å, 4 Co at 2.72 Å and 6 Ti at 3.14 Å", "Ti": "4 Co at 2.72 Å, 4 Rh at 2.72 Å and 6 Hf at 3.14 Å", "Co": "4 Hf at 2.72 Å, 4 Ti at 2.72 Å and 6 Rh at 3.14 Å", "Rh": "4 Hf at 2.72 Å, 4 Ti at 2.72 Å and 6 Co at 3.14 Å"}, "lowest_mixture_of_other_formulas": [{"formula": "TiCo", "space_group": "Pm-3m", "share_of_atoms": 0.5, "formation_energy_eV_per_atom": -0.408, "structure_is_from": "the Materials Project"}, {"formula": "HfRh", "space_group": "Cmcm", "share_of_atoms": 0.5, "formation_energy_eV_per_atom": -0.946, "structure_is_by_analogy": true}], "energy_above_that_mixture_meV_per_atom": 97}, "structure": {"cell": {"a": 6.281}, "sites": [["Hf", "4a", 0, 0, 0], ["Ti", "4b", 0.5, 0.5, 0.5], ["Co", "4c", 0.25, 0.25, 0.25], ["Rh", "4d", 0.75, 0.75, 0.75]], "relaxed_in": "r²SCAN", "before_relaxation": {"source": "a calculated one from the Alexandria database", "space_group": "F-43m", "cell": {"a": 6.281}, "sites": [["Hf", "4a", 0, 0, 0], ["Ti", "4b", 0.5, 0.5, 0.5], ["Co", "4c", 0.25, 0.25, 0.25], ["Rh", "4d", 0.75, 0.75, 0.75]]}}, "notes_on_the_results": {"notes": ["The formation energy is relative to hcp Hf, ω-Ti (lower in r²SCAN than its usual form), ferromagnetic fcc Co (lower in r²SCAN than its usual form) and fcc Rh."]}, "run_times": {"relaxation_and_ground_state": ["The learned potential PET-OMat, first guess at the structure, which DFT may not use (4 atoms): 6 s on 4 vCPUs (Intel Xeon).", "r²SCAN single point, 8 runs: from 7 s (4 atoms, 8×8×8 k-mesh, light settings) to 59 s (16 atoms, 128 k-points, spin-polarised, light settings) on 4 vCPUs (Intel Xeon), summing to 3.4 min.", "r²SCAN single point, 3 runs (spin-polarised): from 13 s (8 atoms, 864 k-points) to 61 s (16 atoms, 1,024 k-points) on 16 vCPUs (AMD EPYC), summing to 2.2 min.", "r²SCAN relaxation (4 atoms, 9×9×9 k-mesh, spin-polarised, 5 steps): 23 s on 4 vCPUs (Intel Xeon).", "r²SCAN relaxation, 5 runs (spin-polarised): from 14 s (4 atoms, 15×15×15 k-mesh, 4 steps) to 86 s (16 atoms, 1,024 k-points, 4 steps) on 16 vCPUs (AMD EPYC), summing to 2.8 min.", "r²SCAN single point with band energies (4 atoms, 16×16×16 k-mesh, bands at 132 k-points, spin-polarised): 51 s on 4 vCPUs (Intel Xeon).", "r²SCAN single point with density of states (4 atoms, 13×13×13 k-mesh, spin-polarised): 25 s on 4 vCPUs (Intel Xeon).", "r²SCAN+SOC single point with density of states (4 atoms, 13×13×13 k-mesh): 30 s on 16 vCPUs (AMD EPYC).", "Together these used 1.8 vCPU-hours."]}}